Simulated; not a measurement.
{"film": "amorphous Ga–Zn oxide (Ga:Zn = 5:1)", "defect": "an oxygen vacancy", "method": "Plane-wave PAW DFT in VASP 6.6.1, with the potentials In_d, Ga_d_GW, Zn, O and H, at 450 eV, in a periodic amorphous cell of about 72 metal atoms, made self-consistent at the one k-point (¼, ¼, ¼). Each run begins with a rough one in PBEsol, which in a charged cell gives a BRMIX warning, as it starts from neutral atoms. Every run is a single point at a structure that r²SCAN relaxed in our DFT code, in a cell that a learned potential had quenched. A defect's structure is a minimum from a search about one site. It needn't be the lowest there, nor its charge the stable one. The cell has one defect for about 100 O, and a uniform background cancels any charge. Its O are matched to the perfect film's by the least movement, which also names any vacant site, and a distance from the defect is from the nearest of that site and its H. r²SCAN and LAK are meta-GGAs, and HSE06 is a screened hybrid. A shift is a core electron's binding energy, as XPS sees it, less its element's mean in the perfect cell. An initial-state shift has no hole, and is that of the depth of r²SCAN's 1s level, for the metals too. A shift with the hole comes from the cost in total energy of taking an electron from one atom's O 1s, In 3d, Ga 2p or Zn 2p shell and out of the cell, while the valence electrons relax, without spin, and the atoms and the other core electrons are held. That cost less the 1s level's depth is set against its mean over eight O, or two atoms of that metal, drawn at random from the perfect cell, and the difference is added to the initial-state shift. A defect's cell is aligned with the perfect one on the levels of the half of the atoms that lie furthest from the defect. The atoms described are any hydroxyl's O, the nearest metal to any H on metal and, where electrons are trapped, the nearby metal or pair of metals whose spheres gain most s electrons in r²SCAN. Beside an H, those must also match the metals that hold the electrons in our DFT code. If that leaves no O or no metal, the most changed one is added, which is that within 4 Å whose 1s level the defect moves most, up or down. In, Ga and Zn count as bonded to O within 2.65, 2.35 and 2.5 Å, and to H within 2.45, 2.2 and 2.25, and H to O within 1.3.", "film's_making": "The film is modelled by 8 cubic, periodic and stoichiometric cells of 174 atoms, with no surface and no hydrogen of their own. A learned potential cooled each from a melt, at 10 K/ps from 1,900 to 700 K, at no pressure. r²SCAN relaxed the cells to zero pressure, though a cube keeps a shear stress of about 1 GPa, and aged them: it put a vacancy (neutral, and +2) or a proton at each O, or a hydride beside each metal atom, relaxed, undid that and relaxed again, and kept any form that was over 0.04 eV lower with no O–O or metal–metal bond. A wider search can still find lower ones. A sputtered or ALD film isn't made so, and its structure may differ.", "known_errors": "An initial-state shift can have the wrong sign beside a defect: in our first 450 or so defects, r²SCAN's hole added 0.4 to 1.0 eV at a hydroxyl, and took 0.3 to 1.0 eV from a metal with trapped electrons, 0.2 ± 0.1 from a hydride's metal and 0.1 ± 0.2 from an O beside a vacancy. Beside a charged defect that was alone, with no free carriers, the shifts would be roughly 0.2 eV higher for each positive charge and lower for each negative one, which can be 100% of them, and that isn't added. The few drawn atoms leave the zero of the shifts with a hole unsure by about 0.04 eV, or 8% of a shift of 0.5 eV. In five defects' cells, a cutoff of 600 eV or four k-points moved r²SCAN's shifts by at most 0.01 eV, or 2% of their mean size. Between gases, such shifts were within about 5% of those of PySCF with all electrons, though each metal had only two or three gases. No larger cell was tried, and no second code has repeated a film.", "lab_check": "Against hydroxyls' measured O 1s shifts in eight crystalline hydroxides and oxyhydroxides, r²SCAN's were 14% (0.16 eV) off on average, mostly too small, which passes our bar of 25%. LAK's and HSE06's were 12% off. In amorphous InGaZnO₄, ZnGa₂O₄ and ZnAl₂O₄, seven separations of O 1s from a metal's line, less the same in that metal's own oxide, were 92% (0.23 eV) off in r²SCAN, which misses that bar, though the sources themselves scatter by 0.1 to 0.3 eV. The shifts of metal–metal bonds in GaSe and InSe had the right sign and were 33% too small, but are too few for a test. No shift at a vacancy or a hydride was checked.", "series": "XPS shifts: oxygen vacancies in amorphous Ga–Zn oxide (Ga:Zn = 5:1)", "cell": {"name": "cell 6, site 142", "atoms_with_no_defect": "Ga60 Zn12 O102", "side_Å": 12.78, "film's_density_g/cm³": 5.2}, "charge": "0", "metals_about_the_vacant_site_in_the_perfect_film": "Ga3", "atoms_within_4_Å_of_the_defect_or_described_below,_by_their_numbers_in_this_cell,_xyz_in_Å": "the vacant site: 0.00 0.00 0.00; Ga 15: 0.60 -0.96 -0.54; Ga 13: -0.57 1.26 -0.41; O 123: 0.85 -2.37 0.82; O 101: -0.73 -2.26 -1.19; O 115: -0.60 2.22 1.35; O 165: -2.51 0.92 -0.28; O 154: 2.36 -0.96 -1.14; Ga 8: -0.76 0.96 2.72; O 162: -0.04 2.53 -1.64; O 82: 2.36 -0.14 2.18; Ga 4: 1.34 -1.63 2.44; O 127: -0.13 -0.75 3.23; Ga 7: -0.98 -3.35 0.32; O 164: -1.87 -2.46 1.77; O 132: -2.47 0.27 2.61; O 98: -1.52 -0.62 -3.30; Ga 5: -2.14 -2.04 -2.39; O 114: 1.06 0.56 -3.71; Ga 52: -3.54 0.99 1.32; O 97: 2.45 3.13 -0.40", "about_this_form": ["The film doesn't go back once this defect is undone, so its changes include a lasting rearrangement."], "atoms": [{"line": "O 1s of atom 98", "is": "the most changed O within 4 Å", "neighbours_(and_how_many_O_each_metal_has)": "Ga at 1.80 Å (4 O), Ga at 1.86 Å (6 O), Ga at 2.33 Å (5 O)", "from_the_defect_Å": 3.69, "in_the_perfect_film": "Ga at 1.89 Å (6 O), Ga at 1.89 Å (4 O), Ga at 1.94 Å (4 O)", "moved_from_there_Å": 0.89, "initial-state_shift_in_r²SCAN_eV": -1.07, "of_which_the_change_from_the_perfect_film_eV": -1.09, "shift_with_the_hole_eV": {"r²SCAN": -1.1, "LAK": -1.12, "HSE06": -1.13}}, {"line": "Ga 2p of atom 15", "is": "a metal with a share of the trapped electrons", "neighbours": "O at 1.86, 1.97 and 1.98 Å; nearest metal Ga at 2.51 Å", "from_the_defect_Å": 1.26, "in_the_perfect_film": "O at 1.82, 1.87, 1.89 and 1.94 Å; nearest metal Ga at 2.87 Å", "moved_from_there_Å": 0.88, "s_electrons_gained_in_r²SCAN": 0.1, "initial-state_shift_in_r²SCAN_eV": 0.19, "of_which_the_change_from_the_perfect_film_eV": -0.03, "shift_with_the_hole_eV": {"r²SCAN": -0.18, "LAK": -0.22, "HSE06": -0.19}}, {"line": "Ga 2p of atom 13", "is": "a metal with a share of the trapped electrons", "neighbours": "O at 1.85, 1.97 and 2.01 Å; nearest metal Ga at 2.51 Å", "from_the_defect_Å": 1.44, "in_the_perfect_film": "O at 1.80, 1.85, 1.90 and 1.93 Å; nearest metal Ga at 3.19 Å", "moved_from_there_Å": 0.47, "s_electrons_gained_in_r²SCAN": 0.09, "initial-state_shift_in_r²SCAN_eV": 0.28, "of_which_the_change_from_the_perfect_film_eV": -0.07, "shift_with_the_hole_eV": {"r²SCAN": -0.07, "LAK": -0.11, "HSE06": -0.07}}], "other_atoms_within_4_Å": {"columns": "the atom (and its neighbours), its distance from the defect in Å, its initial-state shift in r²SCAN, and the change in that from the perfect film, in eV", "rows": ["O 123 (Ga3Zn, was Ga2Zn) 2.65 0.49 1.03", "O 101 (Ga3) 2.65 0.00 0.21", "O 115 (Ga3) 2.66 0.95 -0.29", "O 165 (Ga3) 2.68 0.23 -0.32", "O 154 (Ga2Zn) 2.79 -0.48 -0.09", "Ga 8 (4 O) 2.98 0.71 0.09", "O 162 (Ga3, was Ga2) 3.01 -0.49 -0.07", "O 82 (Ga2Zn) 3.21 -0.05 0.25", "Ga 4 (4 O) 3.22 0.19 0.48", "O 127 (Ga3) 3.32 0.45 0.09", "Ga 7 (5 O) 3.50 -0.14 0.41", "O 164 (Ga3) 3.56 -0.36 0.12", "O 132 (Ga3) 3.60 0.13 -0.10", "Ga 5 (4 O) 3.80 -0.18 -0.53", "O 114 (Ga2Zn2) 3.90 -0.52 -0.06", "Ga 52 (4 O) 3.90 0.06 -0.01", "O 97 (Ga3) 3.99 0.56 0.09"]}, "initial-state_shifts_in_r²SCAN_of_the_cell's_101_O": {"mean_change_from_the_perfect_film_of_the_13_within_4_Å_eV": -0.02, "greatest_eV": {"here": 1.25, "at_the_same_sites_in_the_perfect_film": 1.24}, "number_over_+0.8_eV": {"here": 3, "at_the_same_sites_in_the_perfect_film": 4}}, "mean_seconds_for_one_hole_on_16_vCPUs,_with_the_last_two_starting_from_r²SCAN's_orbitals": {"the start in PBEsol": 464, "r²SCAN": 511, "LAK": 582, "HSE06": 4121}, "run_times": ["r²SCAN ground state, with core levels and field gradients, in VASP, 2 runs (173 to 174 atoms): 408 to 485 s each on 16 vCPUs (AMD EPYC).", "single points with a core hole in r²SCAN, then LAK, then HSE06, in VASP, 3 runs (173 atoms): 5,149 to 6,590 s each on 16 vCPUs (AMD EPYC, Intel Xeon).", "LAK ground state, with core levels and field gradients, in VASP (173 atoms): 734 s on 16 vCPUs (AMD EPYC).", "HSE06 ground state, with core levels and field gradients, in VASP (173 atoms): 4,444 s on 16 vCPUs (AMD EPYC)."]}